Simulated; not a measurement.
{"formula": "CuAsSe", "space_group": "Pbcn", "property": "vacancy", "of": {"defect": "Se vacancy", "site": ["Se", "8d", 0.1661, 0.4819, 0.6814], "charge": 0}, "method": {"name": "r²SCAN supercell, relaxed in a fixed cell", "program": "dft", "known_error": "In 25 pure metals the vacancy's energy was 0.3 eV from the measured one on average and up to 1.1 eV off, and five vacancies other than O's in compounds with a gap were 0.2 to 1.1 eV too low; no alloy or metallic compound was checked, and of magnetic compounds only two oxides, whose O vacancies were 0.3 and 0.9 eV too high."}, "notes": ["It is in a supercell of 144 atoms that repeats every 13.6 Å.", "In the compound the chemical potential of Se is at most its element's, and wherever it is lower, the vacancy costs less by as much.", "Only the neutral defect was calculated, though in a crystal with a gap a charged one may cost less.", "An element's sites are numbered in the order in which the structure lists them.", "The remaining notes are on the crystal's structure and ground state.", "r²SCAN puts Cu's and Ag's filled d levels too high, so such a compound's gap is typically 0.6 to 1.1 eV too narrow, and can close."], "values": {"formation_energy_with_its_atom_put_in_its_element_eV": 1.9, "the_same_with_no_atom_moved_eV": 2.61, "element_as": "trigonal Se (space group P3_121)", "change_of_net_moment_muB": 0.0}, "structure": {"cell": {"a": 11.785, "b": 6.786, "c": 19.265}, "sites": [["Cu", "8d", 0.1674, 0.1843, 0.1396], ["Cu", "8d", 0.1684, 0.4759, 0.3056], ["Cu", "8d", 0.1699, 0.1426, 0.4714], ["As", "8d", 0.015, 0.0024, 0.684], ["As", "8d", 0.016, 0.3511, 0.8539], ["As", "8d", 0.0167, 0.3225, 0.5169], ["Se", "8d", 0.1656, 0.1434, 0.3471], ["Se", "8d", 0.1661, 0.4819, 0.6814], ["Se", "8d", 0.1665, 0.1874, 0.0152]], "relaxed_in": "r²SCAN", "starting_structure": "a measured one from the Crystallography Open Database"}, "ground_state": {"method": "r²SCAN", "program": "dft", "energy_above_hull_meV_per_atom": 0, "magnetic_order": "none"}, "notes_on_the_results": {"notes": ["Of the sites that DFT relaxed, the cheapest is Se2.", "Relaxing moves the nearest atoms: 3 Cu by 0.46 Å outwards on average; 1 As by 0.41 Å inwards. The distances that shorten by 0.4 Å or more, to under 3.6 Å, are 2 Cu–Cu from 3.90 to 3.46 Å.", "The crystal's gap in r²SCAN is 0.08 eV, and the vacancy leaves no level deep in it, and no free electrons or holes. Its filled levels lie in the valence band or near it, so any electrons that it frees lie that low, which doesn't rule out a deep donor.", "A learned potential (PET-OMat) gave DFT its first guesses. It also pushed the atoms around this vacancy to look for other minima, and found five low ones. None of those led DFT to a clearly lower form. From the undistorted crystal, DFT reached the same energy. Also relaxed: Se3 from its first guess, 0.11 eV higher (its largest move is Cu's 0.49 Å and its shortest new contact is Cu–Cu at 3.28 Å); Se2 from a pushed guess, 0.13 eV higher (its largest move is Cu's 1.33 Å and its shortest new contact is As–Cu at 2.44 Å); Se1 from its first guess, 0.15 eV higher (its largest move is Cu's 0.56 Å and its shortest new contact is Cu–Cu at 3.42 Å); Se2 from another pushed guess, 0.19 eV higher; Se2 from another pushed guess, 0.23 eV higher; Se1 from a pushed guess, 0.24 eV higher; Se3 from a pushed guess, 0.25 eV higher; Se1 from another pushed guess, 0.25 eV higher."]}, "run_times": {"this_property": ["Choice of a supercell: 2 s on 16 vCPUs (AMD EPYC).", "The learned potential PET-OMat, relaxations of a supercell with a vacancy (143 atoms, 3 defect positions): 4.0 min on 16 vCPUs (AMD EPYC).", "r²SCAN relaxation in a fixed cell, 12 runs (8 k-points): from 2.5 min (144 atoms, 5 steps) to 7.5 min (143 atoms, 6 steps) on 16 vCPUs, summing to 57 min.", "r²SCAN relaxation in a fixed cell, 3 runs (143 atoms, 8 k-points): from 11 s (7 steps) to 16 s (10 steps) on one H100 GPU, summing to 39 s.", "r²SCAN single point, 20 runs (143 atoms): from 1.9 min (8 k-points) to 34 min (48 k-points) on 16 vCPUs, summing to 2.8 h.", "r²SCAN single point, 15 runs (143 atoms): from 7 s (8 k-points) to 23 s (48 k-points) on one H100 GPU, summing to 3.2 min.", "r²SCAN single point (72 atoms, 96 k-points): 6 s on one H100 GPU.", "r²SCAN single point (72 atoms, 16 k-points): 2.2 min on 4 vCPUs (AMD EPYC 9R45).", "Together these used 60 vCPU-hours and 3.9 min of an H100.", "Its runs, timed or not, include those on the perfect crystal, but not any shared ones behind its element's energy."]}}